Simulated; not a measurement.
{"formula": "Sr4GeS5", "space_group": "I4", "property": "band gap under pressure", "method": {"name": "r²SCAN+rVV10, from cells of slightly less and more volume with the shape and atoms relaxed, at 0 K", "program": "dft", "known_error": "In our tests of r²SCAN on nine mostly stiff crystals without moments, the gap's dE/d ln V was on average 1.0 eV from the measured one and its dE/dP 7 meV per GPa, though a soft crystal's error per GPa can be many times that."}, "notes": ["The remaining notes are on the crystal's structure and ground state.", "The gap in r²SCAN+rVV10 is typically 20 to 30% too narrow, by our tests."], "caution": "Some of these results are doubtful; see the notes after them.", "structure": {"cell": {"a": 9.37, "c": 5.976}, "sites": [["Sr", "8c", 0.1006, 0.2996, 0], ["Ge", "2a", 0, 0, 0.4682], ["S", "2a", 0, 0, 0.0734], ["S", "8c", 0.0974, 0.2937, 0.4987]], "relaxed_in": "r²SCAN+rVV10", "starting_structure": "a calculated one from the Alexandria database"}, "values": {"gap_slope_with_pressure_meV_per_GPa": -89.8, "gap_slope_with_log_volume_eV": 4.55, "least_direct_gap_slope_with_log_volume_eV": 2.81, "hydrostatic_bulk_modulus_GPa": 50.7}, "ground_state": {"method": "r²SCAN+rVV10", "program": "dft", "energy_above_hull_meV_per_atom": 69, "band_gap_eV": 2.69, "magnetic_order": "none"}, "notes_on_the_results": {"notes": ["With 2% less and more volume (steps of 0.02 in ln V), and the shape and atoms relaxed, the pressure changes by +1.06 and −0.97 GPa, which is a bulk modulus of 50.7 GPa. Each 1% of volume changes a by 0.33% and c by 0.34%.", "The r²SCAN+rVV10 gap changes by −93 meV when squeezed and by +89 meV when stretched, so dE/d ln V is 4.55 eV and dE/dP is −89.8 meV per GPa.", "The least direct gap changes by −58 meV when squeezed and by +54 meV when stretched, so its dE/d ln V is 2.81 eV and its dE/dP is −55.4 meV per GPa.", "Its elastic constants didn't settle whether the structure is mechanically stable, and these results are for it with its symmetry kept."]}, "run_times": {"this_property": ["r²SCAN+rVV10 relaxation in a fixed cell, 5 runs (10 atoms, 160 k-points): from 9 s to 21 s (both of those: 3 steps) on 16 vCPUs, summing to 71 s.", "r²SCAN+rVV10 single point with band energies, 3 runs (10 atoms, 32 k-points): from 19 s (bands at 26 k-points) to 24 s (bands at 39 k-points) on 4 vCPUs (Intel Xeon), summing to 67 s.", "Together these used 23 vCPU-minutes."]}}